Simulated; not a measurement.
{"formula": "Y4CrOS6", "space_group": "Pmn2_1", "property": "spontaneous polarisation and its reversal", "method": {"name": "r²SCAN, with a search for a non-polar structure from which the Berry phase could be followed, at 0 K", "program": "The DFT code, with our own scripts for that search", "known_error": "The error of these figures isn't known, since our tests against measurement counted no such run."}, "notes": ["Of six far references that were found, DFT was given only the two that a learned potential, PET-OMat, chose after relaxing each itself. No value here is the potential's.", "References were sought only in the crystal's primitive cell. An antipolar order that needs a larger cell wasn't tried, and could lie far lower, even below the crystal.", "The remaining notes are on the crystal's structure and ground state.", "r²SCAN can choose the wrong magnetic order, or give one to a crystal that really has none.", "r²SCAN puts the magnetic metals Cr, Fe and Co too low in energy beside many of their compounds, so this crystal's energy above the hull may be too high."], "caution": "Some of these results are doubtful; see the notes after them.", "values": {"spontaneous_polarisation_μC_per_cm2": null, "switching_barrier_upper_bound_meV_per_atom": null, "polar_well_depth_upper_bound_meV_per_atom": null, "ideal_switching_field_upper_bound_MV_per_cm": null}, "structure": {"cell": {"a": 9.067, "b": 15.716, "c": 6.538}, "sites": [["Y", "2a", 0, 0.0496, 0], ["Y", "2a", 0, 0.45, 0.4601], ["Y", "2a", 0, 0.5836, 0.9908], ["Y", "2a", 0, 0.8996, 0.5306], ["Y", "4b", 0.1999, 0.6506, 0.4628], ["Y", "4b", 0.2072, 0.8545, 0.9946], ["Cr", "2a", 0, 0.252, 0.8199], ["Cr", "2a", 0, 0.2531, 0.3192], ["O", "2a", 0, 0.5823, 0.3333], ["O", "2a", 0, 0.9162, 0.8688], ["S", "2a", 0, 0.1256, 0.6175], ["S", "2a", 0, 0.3772, 0.0533], ["S", "2a", 0, 0.7171, 0.7374], ["S", "2a", 0, 0.7779, 0.2473], ["S", "4b", 0.1858, 0.1873, 0.0983], ["S", "4b", 0.187, 0.3113, 0.5658], ["S", "4b", 0.1942, 0.9818, 0.2902], ["S", "4b", 0.2008, 0.5176, 0.7358]], "relaxed_in": "r²SCAN", "starting_structure": "a guess, made by putting other elements into another crystal's structure, and relaxing or resizing it with learned potentials"}, "ground_state": {"method": "r²SCAN", "program": "dft", "energy_above_hull_meV_per_atom": 60, "magnetic_order": "ferrimagnetic"}, "notes_on_the_results": {"notes": ["No polarisation or barrier is given. The reference is a non-polar structure halfway to the reversed crystal, but it came out with no gap, or one under 0.15 eV, which in a magnet may be a failing of the calculation. Each atom is taken straight to a nearby place of its kind in the reversed copy, so routes on which a group turns far, and most on which layers slide, aren't tried.", "Relaxed with its symmetry held, the reference has space group Cmcm, and came out 195 meV per atom above the crystal.", "With its own axes and origin, it has a = 8.919 Å, b = 15.606 Å and c = 6.8 Å, with Y at 4c (0, 0.1994, 0.25), Y at 4c (0, 0.6467, 0.25), Y at 8g (0.2054, 0.3997, 0.25), Cr at 4a (0, 0, 0), O at 4c (0, 0.3345, 0.25), S at 4b (0, 0.5, 0), S at 4c (0, 0.8859, 0.25), S at 8d (0.25, 0.25, 0) and S at 8g (0.1945, 0.065, 0.25).", "This reference did relax, but we give no depth for the polar well where a calculation on its route failed or is in doubt.", "The search went on to far references, which take a large shear, or a shift of over 1.2 Å for some atom or 0.56 Å as a root mean square. Their paths' values are printed only for comparison, since a real crystal may well not switch by so long a route.", "A far one, in space group Pnnm, lies 148 meV per atom above the crystal. It gives no polarisation, since its moments aren't the crystal's.", "A far one, in space group Cmcm, lies 331 meV per atom above the crystal. It gives no firm polarisation, since a point on the way to it came out with no gap, or one under 0.15 eV, which in a magnet may be a failing of the calculation. Followed across the little gap that is left, its path gives a polarisation of 37.4 μC/cm² along −c and a barrier of 331 meV per atom, which are too unsure to be given as values.", "The remaining notes are on the crystal's structure and ground state.", "The crystal's relaxation began in space group P6_3mc with 24 atoms in the primitive cell, and didn't keep that symmetry.", "Its opposed Cr moments are equal, as in an antiferromagnet, and it counts as ferrimagnetic only because no symmetry relates their sites.", "Against the structure on which the magnetic orders were first compared, the lowest one's relaxation shifts atoms by up to 0.30 Å.", "Without a U, the gap in r²SCAN of a compound with moments on an open d shell can be several times too narrow."]}, "run_times": {"this_property": ["r²SCAN relaxation, 6 runs (48 atoms, spin-polarised): from 1.7 min (24 k-points, 8 steps) to 3.6 min (48 k-points, 6 steps) on 16 vCPUs, summing to 15 min.", "r²SCAN single point, 3 runs (48 atoms, 40 k-points, spin-polarised): 42 to 73 s each on 16 vCPUs (AMD EPYC), summing to 2.6 min.", "The learned potential PET-OMat, screening of polarisation-switching paths (48 atoms, 6 paths): 85 s on 4 vCPUs (AMD EPYC).", "r²SCAN single point with band energies, 6 runs (48 atoms, 40 k-points, spin-polarised): from 59 s (bands at 17 k-points) to 4.2 min (bands at 62 k-points) on 16 vCPUs, summing to 13 min.", "r²SCAN single point with Berry-phase polarisation, 12 runs (48 atoms, 24 k-points, spin-polarised): 5.7 to 8.0 min each on 16 vCPUs (AMD EPYC), summing to 81 min.", "Together these used 30 vCPU-hours."]}}